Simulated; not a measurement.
{"formula": "Nb3MnGa2C2", "space_group": "P3m1", "property": "Bader charges", "method": {"name": "r²SCAN, with Bader's analysis of the density", "program": "our DFT code", "known_error": "In our tests on over 100 crystals, our DFT code's and VASP's mean charges of an element differed by 0.01 e in the median, and by about 0.3 e at most, in perchlorates, where our DFT code's match a calculation with all the electrons."}, "notes": ["Sites are numbered by element in the order of the structure's list, and are given only where an element's atoms differ by 0.05 e or more.", "A Bader charge is not an oxidation state: in a salt it's usually smaller, and in an alloy it also counts how the atoms share the space.", "Our own script averages the atoms' charges, and gives any maximum of the density on a bond between two like atoms of a non-metal or metalloid to those atoms.", "Electrons between the atoms, as in an electride, count as an atom's unless the density has a maximum there.", "The remaining notes are on the crystal's structure and ground state.", "r²SCAN can give a metal moments that are too large, or that the real one lacks, and can choose the wrong order."], "caution": "The crystal's structure or ground state is in some doubt; see the notes after the results.", "values": {"mean_charges_e": {"Nb": 1.27, "Mn": 0.88, "Ga": -0.58, "C": -1.76}, "charges_of_unlike_sites_e": {"Ga1": -0.51, "Ga2": -0.66, "C1": -1.85, "C2": -1.68}, "mean_basin_volumes_Å3": {"Nb": 13.6, "Mn": 10.6, "Ga": 18.8, "C": 11.0}}, "structure": {"cell": {"a": 3.113, "c": 13.231}, "sites": [["Nb", "1a", 0, 0, 0], ["Nb", "1a", 0, 0, 0.3306], ["Nb", "1b", "1/3", "2/3", 0.5173], ["Mn", "1b", "1/3", "2/3", 0.8308], ["Ga", "1a", 0, 0, 0.6809], ["Ga", "1b", "1/3", "2/3", 0.1657], ["C", "1c", "2/3", "1/3", 0.4239], ["C", "1c", "2/3", "1/3", 0.9098]], "relaxed_in": "r²SCAN", "starting_structure": "a calculated one from the Open Quantum Materials Database"}, "ground_state": {"method": "r²SCAN", "program": "our DFT code", "energy_above_hull_meV_per_atom": 72, "magnetic_order": "ferromagnetic", "kind_of_order_is_decided_in_this_method": false}, "notes_on_the_results": {"notes": ["The remaining notes are on the crystal's structure and ground state.", "The magnetic order is undecided, since the lowest states are too close to rank with confidence."]}, "run_times": {"this_property": ["Our DFT code, r²SCAN single point with Bader charges (8 atoms, 972 k-points, spin-polarised): 32 s on 16 vCPUs (AMD EPYC)."]}}